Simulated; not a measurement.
{"formula": "La6PN4", "space_group": "Cmcm", "property": "relaxed structure and formation energy", "method": {"name": "r²SCAN", "program": "dft", "known_error": "On compounds other than oxides and halides in our tests, it missed measured formation enthalpies by 0.06 eV per atom and volumes by 1.6% on average. Its competing phases and elements may have used any of our builds. Put on one zero, their energies agreed within 0.13 meV per atom in nine of ten, but about one magnetic run in fifty ended in another state."}, "notes": ["A learned potential took the relaxation's first steps, and DFT finished it. No distortion of lower symmetry was looked for, except any that an order of spins or orbitals brings, so the crystal may be unstable against one.", "The states at the Fermi level are averaged over about 0.1 eV.", "A label such as La1 counts that element's sites, in the structure's order.", "The formation energy is relative to double hcp La, black P (measured enthalpies usually start from red P or else from white P, which lies higher) and N₂ molecules.", "Our list of phases has no other structure of this formula, so none was compared."], "structure": {"cell": {"a": 3.861, "b": 12.45, "c": 19.363}, "sites": [["La", "4a", 0, 0, 0], ["La", "4c", 0, 0.1529, 0.25], ["La", "8f", 0, 0.2783, 0.5784], ["La", "8f", 0, 0.454, 0.1517], ["P", "4c", 0, 0.8345, 0.25], ["N", "8f", 0, 0.0827, 0.1253], ["N", "8f", 0, 0.3587, 0.0397]], "relaxed_in": "r²SCAN", "before_relaxation": {"source": "a calculated one from the Alexandria database", "space_group": "Cmcm", "cell": {"a": 3.854, "b": 12.453, "c": 19.29}, "sites": [["La", "4a", 0, 0, 0], ["La", "4c", 0, 0.1528, 0.25], ["La", "8f", 0, 0.2786, 0.5787], ["La", "8f", 0, 0.4531, 0.1521], ["P", "4c", 0, 0.8322, 0.25], ["N", "8f", 0, 0.0819, 0.1264], ["N", "8f", 0, 0.359, 0.0406]]}}, "values": {"formation_energy_eV_per_atom": -1.453, "energy_above_hull_meV_per_atom": 8, "cohesive_energy_eV_per_atom": 5.65, "band_gap_eV": 0.0, "states_at_fermi_level_per_eV_per_atom": 0.28, "unenhanced_sommerfeld_coefficient_mJ_per_K2_per_mol_of_atoms": 0.67, "density_g_per_cm3": 6.57, "volume_Å3_per_atom": 21.16, "magnetic_order": "antiferromagnetic", "kind_of_order_is_decided_in_this_method": true, "net_moment_μB_per_formula_unit": 0.0, "dimensions_of_bonding": 3, "is_polar": false, "nearest_neighbours_Å": {"La–N": 2.47, "La–P": 2.97}, "neighbours": {"La1": "6 N (2 at 2.64 and 4 at 2.72 Å) and 12 La at 3.56 to 3.86 Å [LaN₆ octahedron]", "La2": "2 N at 2.57 Å (140° apart), 2 P at 2.97 Å and 10 La (4 at 3.67, 2 at 3.86 and 4 at 3.94 Å) [1 more P at 3.96 Å]", "La3": "5 N (1 at 2.50, 2 at 2.68 and 2 at 2.75 Å), 1 P at 3.61 Å and 12 La at 3.62 to 3.94 Å [LaN₅P octahedron, uneven bonds, angles 87 to 93°]", "La4": "3 N (1 at 2.47 and 2 at 2.56 Å), 2 P at 3.09 Å and 10 La at 3.56 to 3.86 Å", "P": "8 La (2 at 2.97, 4 at 3.09 and 2 at 3.61 Å)", "N1 and N2": "6 La at 2.47 to 2.75 Å"}, "lowest_mixture_of_other_formulas": [{"formula": "La6N5", "space_group": "C2/m", "share_of_atoms": 0.8, "formation_energy_eV_per_atom": -1.408, "structure_is_from": "Alexandria"}, {"formula": "La6P5", "space_group": "C2/m", "share_of_atoms": 0.2, "formation_energy_eV_per_atom": -1.673, "structure_is_from": "Alexandria"}], "energy_above_that_mixture_meV_per_atom": 8}, "notes_on_the_results": {"notes": ["The hull is built from a list of measured and predicted phases of these elements, in the same method. Most of those were relaxed by a learned potential and then loosely by DFT, which in a few left the potential's cell as it was. Unlike the crystal, the competing phases and elements weren't searched for opposed orders of spins that no one atom holds, which could lower some of them.", "Through its 0 to 2 P and 2 to 6 N, each La shares edges with 6 to 12 La, and corners with 6 to 12 La (La–N/P–La 81 to 179°).", "The relaxed crystal is itself among the listed phases, one from Alexandria.", "Each spin is spread over several atoms or lies between them. The spin density's absolute value adds up to 0.70 μB per formula unit, and the moments within atomic spheres, without their signs, to 0.08. The state that counts as parallel spins has a net moment of 0.76 μB per formula unit. DFT often gives a metal weak moments that the real one lacks, so this one's may not be real."]}, "run_times": {"relaxation_and_ground_state": ["The learned potential PET-MAD, first guess at the structure, which DFT may not use (22 atoms): 12 s on 4 vCPUs (AMD EPYC).", "r²SCAN single point (22 atoms, 24 k-points, spin-polarised): 36 s on 4 vCPUs (AMD EPYC).", "r²SCAN single point, 9 runs: from 11 s (22 atoms, 96 k-points, light settings) to 72 s (44 atoms, 48 k-points, spin-polarised, light settings) on 16 vCPUs, summing to 6.4 min.", "r²SCAN relaxation, 3 runs (22 atoms, 80 k-points): from 23 s (6 steps) to 37 s (spin-polarised, 2 steps) on 16 vCPUs (AMD EPYC), summing to 93 s.", "r²SCAN single point, 21 runs (spin-polarised, light settings): from 34 s (22 atoms, 40 k-points) to 9.1 min (44 atoms, 30 k-points) on 4 vCPUs (Intel Xeon), summing to 51 min.", "r²SCAN single point, 6 runs (44 atoms, 162 k-points, spin-polarised): 2.1 to 9.4 min each on 16 vCPUs (Intel Xeon), summing to 30 min.", "r²SCAN single point (44 atoms, 162 k-points, spin-polarised): 48 min on 16 vCPUs (Intel Xeon).", "r²SCAN relaxation (44 atoms, 40 k-points, spin-polarised, 4 steps): 4.5 min on 16 vCPUs (Intel Xeon).", "r²SCAN single point with band energies (44 atoms, 162 k-points, bands at 99 k-points, spin-polarised): 12 min on 16 vCPUs (Intel Xeon).", "Together these used 31 vCPU-hours."]}}